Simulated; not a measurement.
{"formula": "AgCu2MnSe4", "space_group": "I-42m", "property": "surface energy and work function", "of": {"face": "(1 0 1)", "terminations": ["Ag, with Se at 0.67 Å beneath it as cut", "Se, with Cu at 0.60 Å beneath it as cut"]}, "method": {"name": "r²SCAN on a slab", "program": "dft", "known_error": "In our r²SCAN tests on four faces of Fe and Ni, work functions were 0.25 to 1.0 eV too low, and Fe's mean surface energy matched measurement; other magnets' are untested."}, "notes": ["The slab was started in the crystal's magnetic order, and no other was tried at the face.", "The surface stress is rough: in our test on one face of a metal, it went from 0.8 to 1.9 N/m with the mesh and the thickness.", "The moments are sizes, for each element's outermost atoms, however deep those lie. Each is within a sphere whose radius is about 0.4 of its atom's shortest bond, so a change in that bond at the face changes the value by that alone.", "The cut breaks 5.7 Ag–Se (2.61 Å) and 5.7 Cu–Se (2.38 Å) bonds per nm², for the two new faces together.", "The slab's two sides differ, so its energy and stress are their means, and any pair of numbers is in the order of the terminations.", "The slab is bare and stoichiometric. A learned potential (PET-OMat) chose its cut and starting positions, from which r²SCAN relaxed it, with its middle held. A reconstruction may have been missed, and no other thickness was tried.", "The remaining notes are on the crystal's structure and ground state.", "Without a U, r²SCAN can turn an insulating sulfide or selenide with moments into a metal, as r²SCAN did GaV₄S₈ in our tests, though most such metals had no gap in HSE06 either.", "r²SCAN can give a metal moments that are too large, or that the real one lacks, and can choose the wrong order."], "caution": "Some of these results are doubtful; see the notes after them.", "values": {"mean_surface_energy_J_per_m2": 0.38, "work_function_eV": [5.48, 5.79], "mean_tensile_surface_stress_averaged_over_directions_N_per_m": 0.0, "outer_atoms_move_out_from_slab_middle_A": [{"Ag": -1.27}, {"Se": -0.26}], "moment_within_spheres_of_topmost_atoms_μB": [{"Mn": 3.58}, {"Mn": 3.18}], "their_moment_within_spheres_in_the_crystal_μB": [{"Mn": 3.59}, {"Mn": 3.59}]}, "structure": {"cell": {"a": 5.647, "c": 11.184}, "sites": [["Ag", "2a", 0, 0, 0], ["Cu", "4d", 0, 0.5, 0.25], ["Mn", "2b", 0, 0, 0.5], ["Se", "8i", 0.2331, 0.2331, 0.3651]], "relaxed_in": "r²SCAN", "starting_structure": "a calculated one from the Alexandria database", "slab": {"atoms": 24, "thickness_A": 15.1, "surface_cell": {"a": 5.65, "b": 6.87, "gamma": 114.3}}}, "ground_state": {"method": "r²SCAN", "program": "dft", "energy_above_hull_meV_per_atom": 78, "magnetic_order": "ferrimagnetic"}, "notes_on_the_results": {"notes": ["Relaxing moves Ag atoms by up to 1.4 Å, so the values are of a face that has rearranged, and may no longer end as it was cut.", "The atoms of so soft a crystal can stay where the learned potential left them, with forces under the limit, so the outer atoms' moves are unsure.", "Another cut of this face gives 0.38 J/m²."]}, "run_times": {"this_property": ["The learned potential PET-OMat, first guess at the structure, which DFT may not use (8 atoms): 9 s on 4 vCPUs (Intel Xeon).", "The learned potential PET-OMat, screening and relaxations of candidate slabs, 3 runs (at most 96 atoms): from 44 s (1 face) to 5.7 min (12 faces) on 16 vCPUs, summing to 7.2 min.", "r²SCAN relaxation in a fixed cell, 5 runs (spin-polarised, cell with vacuum): from 35 s (16 atoms, 49 k-points, 5 steps) to 2.8 min (24 atoms, 36 k-points, 5 steps) on 16 vCPUs, summing to 9.6 min.", "r²SCAN single point, 9 runs (spin-polarised): from 32 s (8 atoms, 1,200 k-points) to 4.7 min (48 atoms, 50 k-points, cell with vacuum) on 16 vCPUs, summing to 21 min.", "Together these used 10 vCPU-hours.", "These runs were for 5 cuts of its faces together."]}}